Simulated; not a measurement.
{"property": "capture of carriers at a defect's level", "host": "wurtzite GaN", "formula": "GaN", "space_group": "P6_3mc", "defect": "Li on a site of Ga next to Si on a site of Ga", "symbol": "Li_Ga–Si_Ga", "level": "(+1/0)", "series": ["Capture at the levels of Li_Ga–Si_Ga in wurtzite GaN", "Capture at the (+1/0) level of Li_Ga in wurtzite GaN, alone and with a neighbouring defect", "Capture at the (+1/0) level of Si_Ga in wurtzite GaN, alone and with a neighbouring defect"], "method": "Every value is calculated by DFT, and not measured, in our plane-wave PAW DFT code. Each is under its method's name: the screened hybrid HSE06; DD-r²SCAN, which is r²SCAN with a share of 1/ε∞ = 0.184 of unscreened exact exchange; the middle-range hybrid HISS; or plain r²SCAN, whose gap is too narrow. The cell has 156 sites, on r²SCAN's lattice, with one mean-value k-point and smooth cutoffs centred on 480 eV (HSE06 and HISS) and 510 eV (DD-r²SCAN and r²SCAN). Each charge's start came from a search of many sites, shapes and spins in r²SCAN and HSE06, on an earlier build. HSE06 relaxed those starts. To find two states that a downhill path joins, one charge's structure is then given the other charge and relaxed. Each method relaxed both states at those spins, and followed each along the line through the minima, with closed shells kept unpolarised. Lower electronic states were searched for at both minima's structures, and not at the other points. The points take a looser SCF tolerance than the default, which moved a test's energy by under 0.2 meV. Where the carrier leaves its orbital on the defect, the difference of the two curves is extended as a straight line. Levels have Kumagai and Oba's correction (Phys. Rev. B 89, 195205), and count from that method's own band edges. The ions beyond the cell are added, as a second vibration that a point charge displaces, to the relaxation energies, Huang–Rhys factors, light, barriers and cross-sections. Cross-sections follow Alkauskas, Yan and Van de Walle (Phys. Rev. B 90, 075202), on each method's anharmonic curves. All take HSE06's electron–phonon coupling with the bands within 26 meV of the edge, uncorrected for the cell's charge, and a point charge's Sommerfeld factor at HSE06's harmonic mean mass. That analysis is by our own code. There is no spin–orbit coupling, dispersion term, vibrational entropy or narrowing of the gap by vibrations.", "lab_check": {"result": "This kind missed most of the marks that were set before it was compared with measurements. Only its levels passed. The figures are HSE06's, mostly for Si, Ge and GaN, and no gate oxide or silicon nitride was checked.", "levels": "Passed in HSE06 and DD-r²SCAN, and missed in the other two. 55 of 57 were found, and missed by 0.13 eV on average (10% of the gap), and by up to 0.67. DD-r²SCAN's missed by 0.13, HISS's by 0.18 and r²SCAN's by 0.28. Differences within a host missed by 0.14 eV, which is 90% of their mean size, though those over 0.2 eV had the right sign in 93% of pairs. The only three in oxides (Ga₂O₃ and ZnO) were all about 0.4 eV too shallow (34 to 71% of their depth). HSE06's gaps of GaN and AlN are 8% too narrow, and the other hybrids' 5 to 16% too wide. Oxides' gaps may be further off.", "relaxation_energies": "Missed. 20 were too large by 0.17 eV on average (53% of the measured mean), as an offset and not a factor, and the other hybrids' were larger still. In GaN about 0.07 eV of that comes from how the measured ones are defined. Changes within a host were good to 28%, and those over 0.1 eV had the right sign in 96% of pairs. Ten phonon energies were 37% too low, largely as they leave out the ions beyond the cell.", "light": "Missed. All 16 energies were too low, by 0.45 eV on average (17%; DD-r²SCAN's missed by 12% and HISS's by 11%) and by up to 1.3 in ZnO, though changes over 0.2 eV within a host all had the right sign. Ten widths in GaN were within 11% on average, but their order was unreliable.", "cross_sections": "Missed badly. 30 of 44 got a value. The 16 that release under three times their relaxation energy were off by a median factor of 10, and by up to 10⁵. The other 14 were off by a median factor of about 6,000, and by up to 10¹⁰ or more, nearly all too low, as were all 7 at attractive centres.", "barriers": "Missed. The cross-sections' own had a value for only 11, which missed by 0.02 eV on average, or as much as their size. Of the 16 classical barriers on the curves, 8 were under 0.1 eV, and the rest were 0.12 to 2.3 eV. So a high barrier or a small cross-section here doesn't show that the real capture is slow."}, "known_error": "A random sample, of 69 levels of 25 defects, was repeated in HSE06 in a cell about twice as large, at one k-point. In gaps over 2 eV the levels moved by 0.3% of the gap on average, the relaxation energies by 1.5% of their mean and the barriers by 5% of theirs. In narrower gaps those were 1.3%, 7% and 27%, the last mostly in a few cases. Cross-sections typically moved under twofold, but at worst by over 10⁵ (in Ge). By the later, fuller set of those repeats, about one in nine distances between the minima, and one in seven Huang–Rhys factors, moved by 10% or more. Searching 26 crossings in all coordinates changed their barriers by about 20% of their mean, and lowered 5 by over 0.1 eV. In a small cell, VASP's HSE06 repeated 172 sums of the two relaxation energies to 0.3% of their mean in the wider gaps, and to 0.5% in the narrower. In one more it ended in another electronic state, and was 55% higher. A barrier that rests on an extended curve is rough. Searching 61 defects again, with three times the random moves, found a lower state at 7 of their 183 stable charges (4%).", "definitions": "Q is the mass-weighted distance along the straight line from the higher charge's minimum (x = 0) to the lower's (x = 1). A charge's relaxation energy is its energy at the other's structure above its own minimum. Its phonon energy is from the cell's curvature along Q about that minimum, and its Huang–Rhys factor counts the phonons in its relaxation. A barrier on the curves is the least classical energy at which the two states meet, with the carrier at its band's edge. Tunnelling or a crossing off the line can make a real activation energy far lower, and a repulsive centre's field adds to it. Marcus's is (released − λ)²/4λ, for the mean relaxation energy λ, where the two are within twofold. A capture is inverted if it releases more than the final charge's relaxation energy. Light's energies are vertical ones, between the level and that band's edge. They're given where they lie in the gap and both charges keep the carrier on the defect, and don't show that it glows. A width is at half height, for a Gaussian. It takes one vibration along the line for all those in the cell, and so is narrower than they would give wherever soft and stiff ones both take part. A cross-section is for direct capture by many phonons alone, into one final structure, and is the coefficient over √(3kT/m), with the density-of-states mass. It leaves out capture through excited or hydrogen-like states, other vibrations, Auger capture and light, so a real one can be far larger. The carrier is taken to be in its band, though many oxides trap holes by themselves. A host's atom between the sites, with an empty site beside it, has sometimes just swung aside by about 1 Å, with its bonds whole. A small v is a vacancy.", "notes_with_values_in_HSE06_unless_they_name_another_method": ["Some of these results are doubtful; see the notes after them."], "band_gap_eV": {"HSE06": 3.21, "DD-r²SCAN": 3.69, "HISS": 4.06, "r²SCAN": 2.36}, "level_above_valence_band_eV": {"HSE06": 0.24, "DD-r²SCAN": 0.52, "HISS": 0.63, "r²SCAN": -0.05}, "distance_between_the_minima_u½Å": {"HSE06": 1.74, "DD-r²SCAN": 1.8, "HISS": 1.92, "r²SCAN": 0.95}, "longest_move_of_an_atom_Å": {"HSE06": 0.15, "DD-r²SCAN": 0.15, "HISS": 0.17, "r²SCAN": 0.11}, "part_of_each_relaxation_energy_from_ions_beyond_the_cell_eV": 0.14, "states": [{"charge": 1, "net_spin_μB": 2, "structure_in_HSE06": "One Li lies on a 4-fold site of Ga, with 4 N at 1.93 to 2.32 Å. One Si lies on a 4-fold site of Ga, with 4 N at 1.72 to 1.80 Å. Those two atoms are 3.14 Å apart.", "relaxation_is_a_rough_one_from_an_extended_curve_in": "HSE06, DD-r²SCAN and r²SCAN", "relaxation_energy_eV": {"HSE06": 0.48, "DD-r²SCAN": 0.58, "HISS": 0.76, "r²SCAN": 0.22}, "phonon_energy_meV": {"HSE06": 34, "DD-r²SCAN": 35, "HISS": 37, "r²SCAN": 24}, "Huang_Rhys_factor": {"HSE06": 11.0, "DD-r²SCAN": 14.0, "HISS": 18.0, "r²SCAN": 4.9}}, {"charge": 0, "net_spin_μB": 1, "structure_in_HSE06": "One Li lies on a 4-fold site of Ga, with 4 N at 1.94 to 2.43 Å. One Si lies on a 4-fold site of Ga, with 4 N at 1.72 to 1.81 Å. Those two atoms are 3.17 Å apart.", "relaxation_energy_eV": {"HSE06": 0.65, "DD-r²SCAN": 0.74, "HISS": 0.88, "r²SCAN": 0.27}, "phonon_energy_meV": {"HSE06": 42, "DD-r²SCAN": 42, "HISS": 44, "r²SCAN": 37}, "Huang_Rhys_factor": {"HSE06": 14.0, "DD-r²SCAN": 16.0, "HISS": 18.0, "r²SCAN": 4.9}}], "electron_capture": {"reaction": "Li_Ga–Si_Ga(+1) + e⁻ → Li_Ga–Si_Ga(0)", "centre": "attractive", "energy_released_eV": {"HSE06": 2.97, "DD-r²SCAN": 3.17, "HISS": 3.43, "r²SCAN": 2.41}, "barrier_rests_on_an_extended_curve_in": "HSE06, DD-r²SCAN, HISS and r²SCAN", "barrier_on_the_curves_eV": {"HSE06": "1.9 to over 2.5, by where the extension begins", "r²SCAN": "over 2.5"}, "Marcus's_barrier_eV": {"HSE06": "over 2.5", "DD-r²SCAN": 2.4, "HISS": 2.09, "r²SCAN": "over 2.5"}, "emitted_light_eV": {"HSE06": 2.32, "DD-r²SCAN": 2.43, "HISS": 2.55, "r²SCAN": 2.14}, "its_width_at_0_K_eV": {"DD-r²SCAN": 0.42, "HISS": 0.48, "r²SCAN": 0.31}, "doubts_on_the_cross_section": "The coupling along the line is very weak, as it is where symmetry forbids it, so other vibrations, or a band just past the edge, may carry the capture. The coupling was taken at a minimum beyond the stretch over which the curves follow one orbital, so it may be another orbital's. An attractive centre often captures much faster through its hydrogen-like states.", "direct_multiphonon_cross_section_at_300_K_cm²": {"DD-r²SCAN": "under 1e-24", "HISS": "under 1e-24", "r²SCAN": "under 1e-24"}, "in_HSE06": {"coupling_eV_per_u½Å": 0.0013, "coupling_taken_at": "Li_Ga–Si_Ga(+1)", "Sommerfeld_factor_at_300_K": 7.4}}, "hole_capture": {"reaction": "Li_Ga–Si_Ga(0) + h⁺ → Li_Ga–Si_Ga(+1)", "centre": "neutral", "energy_released_eV": {"HSE06": 0.24, "DD-r²SCAN": 0.52, "HISS": 0.63, "r²SCAN": -0.05}, "barrier_rests_on_an_extended_curve_in": "HSE06, DD-r²SCAN and r²SCAN", "barrier_on_the_curves_eV": {"HSE06": 0.04, "DD-r²SCAN": 0.0, "HISS": 0.01, "r²SCAN": 0.09}, "Marcus's_barrier_eV": {"HSE06": 0.05, "DD-r²SCAN": 0.01, "HISS": 0.01, "r²SCAN": 0.09}, "absorbed_light_that_frees_the_carrier_eV": {"HSE06": 0.9, "DD-r²SCAN": 1.26, "HISS": 1.51, "r²SCAN": 0.22}, "doubts_on_the_cross_section": "The coupling was taken at a minimum beyond the stretch over which the curves follow one orbital, so it may be another orbital's. A value over 3.2e-14 cm² passes what s-wave scattering allows at 300 K, so it only shows that the capture is very fast.", "direct_multiphonon_cross_section_at_300_K_cm²": {"HSE06": 1.5e-14, "DD-r²SCAN": 5.6e-14, "HISS": 4.5e-14, "r²SCAN": 4.2e-16}, "its_range_among_the_hybrids_in_decades": 0.6, "in_HSE06": {"coupling_eV_per_u½Å": 0.07, "coupling_taken_at": "Li_Ga–Si_Ga(+1)", "Sommerfeld_factor_at_300_K": 1.0, "coefficient_at_300_K_cm³_per_s": 1.5e-07, "cross_section_cm²": {"150 K": 1.9e-14, "450 K": 1.3e-14}, "its_activation_energy_near_300_K_eV": -0.01}}, "agreement_between_methods": {"the_level_lies": {"in the gap's lower half": "HSE06, DD-r²SCAN and HISS", "outside the gap": "r²SCAN"}, "the_lower_barrier_on_the_curves_is": {"the hole's": "DD-r²SCAN, HISS and r²SCAN"}, "the_electron's_capture_is": {"inverted": "HSE06, DD-r²SCAN, HISS and r²SCAN"}, "the_hole's_capture_is": {"not inverted": "HSE06, DD-r²SCAN, HISS and r²SCAN"}, "range_of_λ_among_the_hybrids_as_percent_of_its_mean": 37}, "atoms_in_HSE06": {"orbital_that_takes_the_carrier": "By Löwdin's projections at x = 0.5 and one k-point, which can make like atoms differ, it has 53% on N6 (mostly p), 7% on N5 (mostly p), 6% on N8 (mostly p) and 5% on N9 (mostly p), and 8% on the half of the atoms that is furthest from the defect.", "bonds_and_near_distances_that_change_most_Å_from_+1_to_0": ["N6–Li1 2.222 → 1.944", "N7–Li1 2.318 → 2.433", "N1–Li1 1.968 → 2.037", "Ga1–N6 1.937 → 1.872", "N6–Ga3 1.948 → 1.888", "Ga2–N6 1.960 → 1.903"], "columns": "atom | place at x = 0, in Å from the defect's middle | move to x = 1, in Å | moments at x = 0 and 1, in μB | Bader charges likewise", "nearest_atoms": ["Li1 | 0.82 -1.34 -0.07 | -0.09 -0.09 -0.09 | 0.04 0.02 | 0.88 0.87", "Si1 | -0.82 1.34 0.07 | 0.00 -0.01 -0.01 | 0.00 0.00 | 3.12 3.12", "N1 | 0.60 0.56 -0.52 | 0.01 0.01 -0.01 | 0.03 0.01 | -2.01 -2.01", "N2 | -0.86 3.03 -0.50 | 0.00 0.00 0.00 | 0.00 0.00 | -1.92 -1.92", "N3 | -2.30 0.49 -0.51 | 0.00 -0.01 0.00 | 0.00 0.00 | -1.92 -1.92", "N4 | -0.85 1.33 1.87 | 0.00 0.00 0.00 | 0.00 0.00 | -1.91 -1.91", "N5 | 2.37 -2.39 -0.55 | 0.03 0.01 -0.01 | 0.07 0.02 | -1.73 -1.74", "N6 | -1.01 -2.47 -0.63 | 0.11 0.07 0.06 | 0.68 0.02 | -1.31 -1.73", "N7 | 0.75 -1.45 2.25 | 0.00 0.00 0.02 | 0.69 0.70 | -1.30 -1.28", "Ga1 | -2.44 -1.39 0.11 | 0.06 -0.07 -0.03 | 0.02 0.00 | 1.69 1.69", "Ga2 | -0.83 -2.36 -2.58 | -0.01 0.00 0.11 | 0.02 0.00 | 1.69 1.68", "Ga3 | -0.82 -4.27 0.10 | -0.01 0.09 -0.03 | 0.02 0.00 | 1.69 1.69", "N8 | -4.00 -2.33 -0.56 | -0.02 0.00 0.01 | 0.05 0.00 | -1.66 -1.69", "N9 | -2.43 -5.12 -0.56 | -0.01 -0.01 0.01 | 0.04 0.00 | -1.67 -1.69"]}, "curves_in_HSE06": {"columns": "x | Q in u½Å | the cell's energy in eV above its own minimum, of Li_Ga–Si_Ga(+1) | of Li_Ga–Si_Ga(0). Brackets mark a point that the curve leaves out, as one charge's electrons are changing their state there or before it, and a dash one that wasn't obtained.", "points": ["-2.47 | -4.29 | 2.583 | –", "-1.80 | -3.12 | 1.392 | –", "-1.18 | -2.04 | 0.600 | –", "-0.59 | -1.03 | 0.151 | (0.751)", "0.00 | 0.00 | 0.000 | (0.510)", "0.25 | 0.43 | 0.025 | 0.315", "0.50 | 0.87 | 0.097 | 0.147", "0.75 | 1.30 | 0.197 | 0.038", "1.00 | 1.74 | (0.296) | 0.000", "1.48 | 2.57 | (0.543) | 0.158", "1.93 | 3.35 | (1.028) | 0.627", "2.35 | 4.08 | (1.836) | 1.433", "2.76 | 4.79 | – | 2.642"]}, "host_crystal": {"primitive_cell_Å": ["3.1839 0.0000 0.0000", "-1.5920 2.7574 0.0000", "0.0000 0.0000 5.1846"], "supercell_matrix": [[3, -1, 1], [-2, -3, 2], [1, -2, -2]], "nearest_image_Å": 12.6, "means_over_directions_in_r²SCAN": {"optical_permittivity": 5.43, "static_permittivity": 9.95, "mean_longitudinal_optical_phonon_meV": 91}, "masses_of_one_band_and_valley_in_HSE06": {"electron": {"density_of_states": 0.2, "harmonic_mean": 0.2}, "hole": {"density_of_states": 1.4, "harmonic_mean": 0.51}}}, "notes_on_the_results": {"notes_with_values_in_HSE06_unless_they_name_another_method": ["In HSE06 the range of the electron's barrier includes an extension from a point at which two orbitals seem to mix, which tends to be too high.", "In HSE06 the carrier changes its orbital on the defect between the minima. The curves keep to one orbital, so barriers beyond that change are less sure.", "In r²SCAN the level lies outside the gap, so one of the two charges would give up its carrier to a band."]}, "run_times": ["HSE06 relaxation and search for lower electronic states in our DFT code, 3 runs (156 atoms): 24 to 30 s each on one H100.", "HSE06 in our DFT code: both charges' relaxations, the points of both curves, and the searches for lower electronic states (156 atoms): 189 s on one H100.", "HSE06 relaxation of the perfect supercell, and band edges in the primitive cell, in our DFT code (156 atoms): 19 s on one H200.", "HSE06 electron–phonon couplings with the band edges in our DFT code (156 atoms): 174 s on one H100.", "DD-r²SCAN in our DFT code: both charges' relaxations, the points of both curves, and the searches for lower electronic states (156 atoms): 240 s on one H100.", "DD-r²SCAN relaxation of the perfect supercell, and band edges in the primitive cell, in our DFT code (156 atoms): 17 s on one H200.", "HISS in our DFT code: both charges' relaxations, the points of both curves, and the searches for lower electronic states (156 atoms): 261 s on one H100.", "HISS relaxation of the perfect supercell, and band edges in the primitive cell, in our DFT code (156 atoms): 28 s on one H200.", "r²SCAN in our DFT code: both charges' relaxations, the points of both curves, and the searches for lower electronic states (156 atoms): 1,157 s on 32 vCPUs (AMD EPYC 9755).", "r²SCAN relaxation of the perfect supercell, and band edges in the primitive cell, in our DFT code (156 atoms): 12 s on one H200."]}